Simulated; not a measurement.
{"formula": "La3TaO7", "space_group": "Cmcm", "property": "quasiparticle band gap", "method": {"name": "G₀W₀ from r²SCAN with the DFT code's correction for the incomplete basis and the self-energy's off-diagonal terms, without phonons or spin–orbit coupling, but for the values that name the coupling", "program": "The DFT code, with the basis correction and the off-diagonal terms from", "known_error": "In our tests on 3 compounds of La or Th, G₀W₀ from r²SCAN with the basis correction and the off-diagonal terms missed 3 measured band gaps by 0.4 eV on average (by 7% in the median) and by 0.6 at worst, and was always too wide. Spin–orbit coupling was included in those tests."}, "notes": ["For the gap with spin–orbit coupling, each band edge is moved as the coupling moves it in r²SCAN.", "Excitons absorb light below this gap: by some tens of meV in a covalent semiconductor, by up to several tenths of an eV in an oxide, and by 1 to 4 eV where molecular ions or separate groups, such as NO₂⁻ or VO₄³⁻, hold them.", "Coordinates of k are in the reciprocal axes of the conventional cell."], "structure": {"cell": {"a": 11.198, "b": 7.58, "c": 7.778}, "sites": [["La", "4a", 0, 0, 0], ["La", "8g", 0.227, 0.2982, 0.25], ["Ta", "4b", 0, 0.5, 0], ["O", "4c", 0, 0.4375, 0.25], ["O", "8g", 0.1301, 0.0246, 0.25], ["O", "16h", 0.1242, 0.315, 0.533]], "relaxed_in": "r²SCAN", "starting_structure": "a calculated one from the Materials Project"}, "values": {"band_gap_eV": 5.46, "gap_type": "indirect", "valence_top_at": "zone-boundary point k = (1, 0, 0)", "conduction_bottom_at": "zone-boundary point k = (0.5, 0.5, 0)", "least_direct_gap_eV": 5.54, "least_direct_gap_at": "zone-boundary point k = (1, 0, 0)", "numerical_error_eV": 0.26, "quasiparticle_weight_at_valence_top": 0.76, "quasiparticle_weight_at_conduction_bottom": 0.8, "gap_between_the_same_states_in_r²SCAN_eV": 3.98, "gap_between_the_same_states_with_bare_exchange_eV": null, "band_gap_with_spin_orbit_eV": 5.42, "gap_type_with_spin_orbit": "indirect, but nearly direct", "least_direct_gap_with_spin_orbit_eV": 5.49}, "measured": ["Measured: band gap 4.6 eV (orthorhombic weberite)."], "ground_state": {"method": "r²SCAN", "program": "dft", "energy_above_hull_meV_per_atom": 0, "band_gap_eV": 3.98, "band_gap_with_spin_orbit_eV": 3.95, "magnetic_order": "none"}, "notes_on_the_results": {"notes": ["On 27 k-points, with the screening and the empty bands cut off at 100 eV, G₀W₀'s gap is an unconverged 5.38 eV between the two states that form the edges with the basis correction, but before the bands mix. Extrapolating the mesh, from 8 and 27 points, changes that by +0.01 eV. The DFT code's own correction for the incomplete basis, taken from two further runs on that finer mesh, one without it and one with it and with the program's own choice of bands and screening cutoff, changes it by +0.14 eV. The self-energy's off-diagonal terms, which let the bands mix, are from one more run on that mesh, with more bands, and change the gap by −0.08 eV. An edge lies between the mesh's points, where the correction is interpolated. The numerical error is about ±0.26 eV, mostly from the basis. The basis's share of that error isn't measured for this crystal, but is taken as 40% of the correction, and at least 0.25 eV. That of the mixing is taken as 1% of the gap.", "An edge lies at a k-point that only the coarser mesh has, so the gap with bare exchange isn't given.", "r²SCAN can mix the empty f levels of La with the d levels, which the off-diagonal terms can undo.", "The weights Z, the gaps between the same states and any remark on the bands' order are for the states before they mix.", "The compact f levels of La converge very slowly with the basis in GW, so where they form a band edge, the gap rests on the DFT code's correction for that basis, and may be off by a few tenths of an eV.", "The quasiparticle equation is linearised, but for the off-diagonal terms' effect, which is the difference between its roots with and without them. The weights Z are from the runs without the basis correction.", "The DFT code gives the quasiparticle levels and their correction for the basis, and our own scripts extrapolate them in k-points and interpolate them onto a denser mesh of k-points."]}, "run_times": {"this_property": ["G₀W₀@r²SCAN quasiparticle energies with their ground state (22 atoms, 2×2×2 k-mesh, 838 bands, 100 eV screening cutoff): 95 s on 4 vCPUs (AMD EPYC).", "G₀W₀@r²SCAN quasiparticle energies with their ground state (22 atoms, 3×3×3 k-mesh, 838 bands, 100 eV screening cutoff): 66 s on 16 vCPUs (AMD EPYC).", "r²SCAN single point with band energies (22 atoms, 36 k-points, bands at 7 k-points): 16 s on 4 vCPUs (AMD EPYC).", "G₀W₀@r²SCAN quasiparticle energies without the basis correction, with their ground state (22 atoms, 3×3×3 k-mesh, 838 bands, 100 eV screening cutoff): 2.2 min on 4 vCPUs (Intel Xeon).", "G₀W₀@r²SCAN quasiparticle energies with the basis correction, with their ground state (22 atoms, 3×3×3 k-mesh, 599 bands, 100 eV screening cutoff): 2.9 min on 4 vCPUs (Intel Xeon).", "G₀W₀@r²SCAN quasiparticle energies with the basis correction and off-diagonal terms, with their ground state (22 atoms, 3×3×3 k-mesh, 749 bands, 100 eV screening cutoff): 13 min on 4 vCPUs (Intel Xeon).", "r²SCAN+SOC single point with band energies (22 atoms, 36 k-points, with a search for the band edges over many further k-points): 30 s on 16 vCPUs (AMD EPYC).", "Together these used 1.8 vCPU-hours."]}}